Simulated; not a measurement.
{"series": "on α-cristobalite SiO₂(101) with 4.9 single silanols per nm²: first a precursor of Al binds at O–H and loses H as H₂; and in this step O₃ enters the grafted atom's bond to H", "what_changes": "the rest of the precursor", "about": "These values are gathered from the members' own records, and the series may have further members that aren't given here. A pair of members is compared in the methods that have both. The methods disagree on it if two put it in opposite orders, each by more than any stated margin, and it's otherwise too close to tell if one is within that margin. Signs are counted likewise. A percentage is null where the mean size is within the margin. Agreement between methods doesn't show that they're right.", "quantities": [{"quantity": "the adsorption energy, in eV", "methods_and_checks": ["Plane-wave PAW DFT on slabs in the DFT code, with no zero-point terms. A learned potential proposed the structures, r²SCAN+rVV10 converged them, and any other method is a single point on those. This sort of step hasn't been checked against measurements. Where 17 of our saddles' energies from the gas were set against experiments, mostly for small molecules on silicon and metals, r²SCAN+rVV10 was off by 0.38 eV on average (70% of their mean size), and too low in 16. On the same structures the error was 0.30 eV (55%) in rev-vdW-DF2, 0.28 eV (51%) in RPBE. RPBE has no dispersion term, so can put a state that dispersion binds, as it does a large adsorbed molecule, far too high. The methods' agreement is therefore also counted without it."], "members": [{"member": "AlH₃(NEtMe₂)", "note": "Its own record lists a doubt.", "r²SCAN+rVV10": -0.38, "HSE06-D3(BJ)": -0.26, "rev-vdW-DF2": -0.31, "RPBE": 0.12}, {"member": "AlH₃(NMe₃)", "note": "Its own record lists a doubt.", "r²SCAN+rVV10": -0.34, "HSE06-D3(BJ)": -0.25, "rev-vdW-DF2": -0.3, "RPBE": 0.01}], "agreement": {"margin": 0.03, "all methods but RPBE": {"on_each_member's_sign": {"agree": 2, "disagree": 0}, "on_each_pair's_order": {"agree": 0, "disagree": 0, "too_close_to_tell": 1}}, "all methods": {"on_each_member's_sign": {"agree": 0, "disagree": 1, "too_close_to_tell": 1}, "on_each_pair's_order": {"agree": 0, "disagree": 1}}, "HSE06-D3(BJ) against r²SCAN+rVV10": {"on_each_member's_sign": {"agree": 2, "disagree": 0}, "on_each_pair's_order": {"agree": 0, "disagree": 0, "too_close_to_tell": 1}, "mean_difference": 0.105, "mean_absolute_difference_as_percent_of_the_mean_size": 29.2, "mean_absolute_difference_in_changes_between_members_as_percent_of_their_mean_size": 75.0}, "rev-vdW-DF2 against r²SCAN+rVV10": {"on_each_member's_sign": {"agree": 2, "disagree": 0}, "on_each_pair's_order": {"agree": 0, "disagree": 0, "too_close_to_tell": 1}, "mean_difference": 0.055, "mean_absolute_difference_as_percent_of_the_mean_size": 15.3, "mean_absolute_difference_in_changes_between_members_as_percent_of_their_mean_size": 75.0}, "RPBE against r²SCAN+rVV10": {"on_each_member's_sign": {"agree": 0, "disagree": 1, "too_close_to_tell": 1}, "on_each_pair's_order": {"agree": 0, "disagree": 1}, "mean_difference": 0.425, "mean_absolute_difference_as_percent_of_the_mean_size": 118.1, "mean_absolute_difference_in_changes_between_members_as_percent_of_their_mean_size": 375.0}}}, {"quantity": "the reaction energy, in eV", "methods_and_checks": ["Plane-wave PAW DFT on slabs in the DFT code, with no zero-point terms. A learned potential proposed the structures, r²SCAN+rVV10 converged them, and any other method is a single point on those. This sort of step hasn't been checked against measurements. Where 17 of our saddles' energies from the gas were set against experiments, mostly for small molecules on silicon and metals, r²SCAN+rVV10 was off by 0.38 eV on average (70% of their mean size), and too low in 16. On the same structures the error was 0.30 eV (55%) in rev-vdW-DF2, 0.28 eV (51%) in RPBE. RPBE has no dispersion term, so can put a state that dispersion binds, as it does a large adsorbed molecule, far too high. The methods' agreement is therefore also counted without it."], "members": [{"member": "AlH₃(NEtMe₂)", "note": "Its own record lists a doubt.", "r²SCAN+rVV10": -4.37, "HSE06-D3(BJ)": -4.34, "rev-vdW-DF2": -3.97, "RPBE": -3.37}, {"member": "AlH₃(NMe₃)", "note": "Its own record lists a doubt.", "r²SCAN+rVV10": -4.37, "HSE06-D3(BJ)": -4.35, "rev-vdW-DF2": -3.98, "RPBE": -3.49}], "agreement": {"margin": 0.03, "all methods but RPBE": {"on_each_member's_sign": {"agree": 2, "disagree": 0}, "on_each_pair's_order": {"agree": 0, "disagree": 0, "too_close_to_tell": 1}}, "all methods": {"on_each_member's_sign": {"agree": 2, "disagree": 0}, "on_each_pair's_order": {"agree": 0, "disagree": 0, "too_close_to_tell": 1}}, "HSE06-D3(BJ) against r²SCAN+rVV10": {"on_each_member's_sign": {"agree": 2, "disagree": 0}, "on_each_pair's_order": {"agree": 0, "disagree": 0, "too_close_to_tell": 1}, "mean_difference": 0.025, "mean_absolute_difference_as_percent_of_the_mean_size": 0.6, "mean_absolute_difference_in_changes_between_members_as_percent_of_their_mean_size": null}, "rev-vdW-DF2 against r²SCAN+rVV10": {"on_each_member's_sign": {"agree": 2, "disagree": 0}, "on_each_pair's_order": {"agree": 0, "disagree": 0, "too_close_to_tell": 1}, "mean_difference": 0.395, "mean_absolute_difference_as_percent_of_the_mean_size": 9.0, "mean_absolute_difference_in_changes_between_members_as_percent_of_their_mean_size": null}, "RPBE against r²SCAN+rVV10": {"on_each_member's_sign": {"agree": 2, "disagree": 0}, "on_each_pair's_order": {"agree": 0, "disagree": 0, "too_close_to_tell": 1}, "mean_difference": 0.94, "mean_absolute_difference_as_percent_of_the_mean_size": 21.5, "mean_absolute_difference_in_changes_between_members_as_percent_of_their_mean_size": null}}}]}